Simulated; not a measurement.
{"formula": "LaAgAu2Al2", "space_group": "P-3m1", "property": "Bader charges", "method": {"name": "r²SCAN, with Bader's analysis of the density", "program": "our DFT code", "known_error": "In our tests on over 100 crystals, our DFT code's and VASP's mean charges of an element differed by 0.01 e in the median, and by about 0.3 e at most, in perchlorates, where our DFT code's match a calculation with all the electrons."}, "notes": ["A Bader charge is not an oxidation state: in a salt it's usually smaller, and in an alloy it also counts how the atoms share the space.", "Our own script averages the atoms' charges, and gives any maximum of the density on a bond between two like atoms of a non-metal or metalloid to those atoms.", "Electrons between the atoms, as in an electride, count as an atom's unless the density has a maximum there.", "The values leave out spin–orbit coupling."], "values": {"mean_charges_e": {"La": 1.67, "Ag": -0.4, "Au": -2.14, "Al": 1.51}, "mean_basin_volumes_Å3": {"La": 22.8, "Ag": 18.8, "Au": 30.9, "Al": 10.0}}, "structure": {"cell": {"a": 4.428, "c": 7.26}, "sites": [["La", "1a", 0, 0, 0], ["Ag", "1b", 0, 0, 0.5], ["Au", "2d", "1/3", "2/3", 0.2811], ["Al", "2d", "1/3", "2/3", 0.6626]], "relaxed_in": "r²SCAN", "starting_structure": "a calculated one from the Alexandria database"}, "ground_state": {"method": "r²SCAN", "program": "our DFT code", "energy_above_hull_meV_per_atom": 68, "magnetic_order": "none"}, "run_times": {"this_property": ["Our DFT code, r²SCAN single point with Bader charges (6 atoms, 847 k-points): 18 s on 4 vCPUs (AMD EPYC)."]}}